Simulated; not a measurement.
{"formula": "RhNbO4", "space_group": "I4_1md", "property": "phonon spectrum", "method": {"name": "harmonic phonons by finite displacements in r²SCAN", "program": "The DFT code for the forces and phonopy 4.13 for the interpolation, with our own scripts for the force constants and sums", "known_error": "In our tests of r²SCAN on insulators without moments, the highest optical frequency at Γ, without any longitudinal shift, was typically 1.3% from the measured one (91 crystals) and the entropy at 298 K 1.2% (62), with nine in ten within about 6 and 4%, but one soft polar mode was 30% too low."}, "notes": ["The force constants are from frozen waves at 4 distinct wavevectors, on a superlattice that is at least 11 Å across.", "The LO–TO splitting is from Born charges and ε∞ found by perturbation theory with r²SCAN.", "The optical frequencies at Γ are without the shift of the longitudinal modes.", "The sums over the modes are given whether or not the crystal survives to each temperature, and leave out anharmonicity and thermal expansion.", "An instability between the calculated wavevectors could be missed, as could a weak one to a uniform strain.", "The Debye temperature is that of a Debye spectrum with the same mean frequency, and can lie far from the usual one, which rests on the sound waves.", "The dispersion's lines are in the reciprocal axes of the conventional cell, and run from Γ up to the wave that doubles the primitive cell. A point with * is interpolated, which is least sure for the lowest branches, and can make a real mode imaginary. At ζ = 0 the longitudinal modes have their shift for that direction.", "Wavevectors q are in the reciprocal axes of the conventional cell.", "The remaining notes are on the crystal's structure and ground state.", "In our tests on compounds of Rh, Ir, Pd, Pt or Au with oxygen or a halogen, the gap in r²SCAN was typically 30 to 50% narrower than HSE06's, which may itself be too wide."], "caution": "The crystal's structure or ground state is in some doubt; see the notes after the results.", "structure": {"cell": {"a": 6.702, "c": 5.99}, "sites": [["Rh", "4a", 0, 0, 0], ["Nb", "4a", 0, 0, 0.4831], ["O", "8b", 0, 0.1955, 0.7423], ["O", "8b", 0, 0.2043, 0.2599]], "relaxed_in": "r²SCAN", "starting_structure": "a calculated one from the Materials Project"}, "values": {"has_imaginary_modes": false, "highest_frequency_cm-1": 815, "optical_frequencies_at_gamma_cm-1": [116, 116, 123, 182, 185, 185, 245, 257, 257, 268, 291, 299, 307, 307, 355, 355, 386, 425, 456, 456, 476, 488, 488, 525, 543, 543, 568, 610, 691, 709, 709, 802, 812], "highest_longitudinal_frequency_at_gamma_cm-1": 814, "frequencies_at_zone_boundary_cm-1": {"q = (0, 0, 1)": [70, 70, 135, 135, 168, 168, 203, 203, 249, 249, 259, 259, 274, 274, 297, 297, 314, 314, 379, 379, 456, 456, 473, 473, 484, 484, 543, 543, 564, 564, 661, 661, 711, 711, 810, 810], "q = (1/2, 0, 1/2)": [74, 96, 134, 146, 166, 202, 203, 212, 228, 230, 245, 266, 270, 275, 288, 301, 326, 349, 362, 377, 435, 442, 452, 467, 508, 518, 546, 551, 552, 569, 619, 651, 723, 770, 782, 810], "q = (1/2, 1/2, 0)": [92, 92, 127, 127, 171, 171, 197, 197, 219, 219, 257, 257, 285, 285, 310, 310, 342, 342, 370, 370, 450, 450, 464, 464, 489, 489, 543, 543, 576, 576, 610, 610, 767, 767, 789, 789]}, "dispersion_cm-1": {"(ζ, 0, 0)": {"ζ = 0": [0, 0, 0, 116, 123, 155, 182, 185, 234, 245, 257, 268, 287, 291, 299, 307, 309, 355, 371, 386, 425, 456, 461, 476, 488, 512, 525, 543, 568, 586, 610, 691, 709, 764, 802, 812], "ζ = 1/2*": [70, 73, 120, 138, 170, 176, 179, 191, 200, 234, 260, 268, 278, 301, 303, 307, 314, 350, 367, 382, 434, 456, 458, 478, 481, 502, 527, 538, 564, 581, 615, 665, 712, 771, 798, 807], "ζ = 1": [70, 70, 135, 135, 168, 168, 203, 203, 249, 249, 259, 259, 274, 274, 297, 297, 314, 314, 379, 379, 456, 456, 473, 473, 484, 484, 543, 543, 564, 564, 661, 661, 711, 711, 810, 810]}, "(ζ, ζ, 0)": {"ζ = 0": [0, 0, 0, 116, 123, 155, 182, 185, 234, 245, 257, 268, 287, 291, 299, 307, 309, 355, 371, 386, 425, 456, 461, 476, 488, 512, 525, 543, 568, 586, 610, 691, 709, 764, 802, 812], "ζ = 1/4*": [62, 102, 106, 119, 151, 157, 161, 187, 201, 241, 280, 281, 290, 291, 295, 299, 315, 352, 366, 382, 431, 453, 463, 473, 481, 507, 527, 546, 569, 587, 605, 645, 744, 770, 791, 806], "ζ = 1/2": [92, 92, 127, 127, 171, 171, 197, 197, 219, 219, 257, 257, 285, 285, 310, 310, 342, 342, 370, 370, 450, 450, 464, 464, 489, 489, 543, 543, 576, 576, 610, 610, 767, 767, 789, 789]}, "(0, 0, ζ)": {"ζ = 0": [0, 0, 0, 116, 116, 123, 182, 185, 185, 245, 257, 257, 291, 299, 299, 307, 307, 355, 355, 386, 456, 456, 476, 486, 488, 488, 543, 543, 568, 593, 641, 691, 709, 709, 812, 814], "ζ = 1/2*": [60, 60, 132, 132, 187, 191, 199, 217, 217, 242, 255, 259, 259, 279, 285, 285, 286, 370, 370, 375, 446, 446, 457, 457, 495, 522, 546, 546, 550, 580, 640, 669, 722, 722, 808, 815], "ζ = 1": [70, 70, 135, 135, 168, 168, 203, 203, 249, 249, 259, 259, 274, 274, 297, 297, 314, 314, 379, 379, 456, 456, 473, 473, 484, 484, 543, 543, 564, 564, 661, 661, 711, 711, 810, 810]}}, "density_of_states": {"bin_width_cm-1": 50, "percent_of_modes": [0, 4, 7, 10, 8, 14, 6, 7, 4, 10, 8, 6, 4, 1, 3, 4, 3]}, "mean_frequency_cm-1": 392, "mean_frequency_by_element_cm-1": {"Rh": 250, "Nb": 223, "O": 470}, "debye_temperature_of_the_mean_frequency_K": 752, "widest_gap_cm-1": 39, "branch_groups": [{"branches": 20, "range_cm-1": [0, 386], "kinetic_energy_percent": {"O": 46, "Nb": 28, "Rh": 27}}, {"branches": 10, "range_cm-1": [425, 593], "kinetic_energy_percent": {"O": 92}}, {"branches": 2, "range_cm-1": [603, 691], "kinetic_energy_percent": {"O": 93}}, {"branches": 4, "range_cm-1": [709, 815], "kinetic_energy_percent": {"O": 94}}], "zero_point_energy_meV_per_atom": 72.9, "vibrational_free_energy_meV_per_atom": {"50 K": 73, "100 K": 72, "200 K": 65, "298 K": 51, "600 K": -27, "1000 K": -185}, "vibrational_entropy_J_per_K_mol_atoms": {"50 K": 0.8, "100 K": 3.5, "200 K": 10.5, "298 K": 17.0, "600 K": 31.6, "1000 K": 43.6}, "isochoric_heat_capacity_J_per_K_mol_atoms": {"50 K": 1.9, "100 K": 6.5, "200 K": 14.0, "298 K": 18.3, "600 K": 22.8, "1000 K": 24.1}, "isochoric_specific_heat_at_298_K_J_per_g_K": 0.423, "mean_on_site_force_constant_N_per_m": {"Rh": 476, "Nb": 381, "O": 241}, "rms_displacement_along_one_axis_at_298_K_Å": {"Rh": 0.052, "Nb": 0.066, "O": 0.073}, "rms_displacement_along_one_axis_at_0_K_Å": {"Rh": 0.029, "Nb": 0.034, "O": 0.053}, "rms_displacement_by_axis_at_298_K_Å": {"Rh": {"c": 0.052, "perpendicular to c": 0.052}, "Nb": {"c": 0.062, "perpendicular to c": 0.068}, "O": {"c": 0.066, "perpendicular to c": 0.076}}}, "ground_state": {"method": "r²SCAN", "program": "dft", "energy_above_hull_meV_per_atom": 12, "magnetic_order": "none"}, "notes_on_the_results": {"notes": ["The zone's boundary is listed only where a wave doubles the cell. The softest mode there has 79% of its kinetic energy on Nb and 15% on Rh, and moves the atoms mostly perpendicular to c. Nb moves furthest.", "The remaining notes are on the crystal's structure and ground state.", "The crystal lies 12 meV per atom above another structure of this formula, one from our own calculations in space group P-42_1m."]}, "run_times": {"this_property": ["r²SCAN single point (12 atoms, 6×6×6 k-mesh): 13 s on 4 vCPUs (AMD EPYC).", "r²SCAN single point, 49 runs: from 6 s (12 atoms, 6×6×6 k-mesh) to 30 s (24 atoms, 108 k-points) on 16 vCPUs, summing to 14 min.", "r²SCAN DFPT permittivity and Born charges with their ground state (12 atoms, 192 k-points, further k-points of its own for the field's response): 15 s on 16 vCPUs (AMD EPYC).", "phonopy, phonon spectrum and thermal properties from given force constants (12 atoms): 4 s on 4 vCPUs (AMD EPYC).", "phonopy, phonon density of states from given force constants (12 atoms): 3 s on 4 vCPUs (AMD EPYC).", "phonopy, phonon dispersion from given force constants (12 atoms): 2 s on 4 vCPUs (AMD EPYC).", "Together these used 3.8 vCPU-hours."]}}